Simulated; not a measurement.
{"formula": "UB2", "space_group": "P6/mmm", "property": "relaxed structure and ground state", "method": {"name": "MS2", "program": "VASP 6.6.1", "in_general": "The crystal is relaxed with density functional theory in VASP, a plane-wave PAW code, using MS2, a meta-GGA functional, with spin. DFT starts from a learned potential's guess (PET-MAD or PET-OMat) where that lies near the starting structure, and from the starting structure too where the guess goes far. A few collinear magnetic orders are tried wherever a moment survives, and the relaxation keeps the starting symmetry unless such an order lowers it. All this is at 0 K, for perfectly ordered crystals, without zero-point energy, spin–orbit coupling, a Hubbard U or long-range dispersion forces. VASP gives the energies, forces and stresses, and our own optimiser moves the atoms and the cell, with the stress corrected for the finite cutoff. In our tests, runs on one structure settled in states up to 0.17 eV per atom apart, and volumes were up to 8% too small.", "caveats": ["Spin–orbit coupling, which is left out, splits the 5f bands of uranium, and DFT can miss strong correlation in them, so the real states at the Fermi level may be quite different."]}, "notes": ["Uranium has no stable isotope, so this crystal is radioactive."], "structure": {"cell": {"a": 3.031, "c": 4.015}, "sites": [["U", "1a", 0, 0, 0], ["B", "2d", "1/3", "2/3", 0.5]], "relaxed_in": "MS2", "starting_structure": "a measured one from the Crystallography Open Database", "before_relaxation": {"space_group": "P6/mmm", "cell": {"a": 3.13, "c": 3.989}, "sites": [["U", "1a", 0, 0, 0], ["B", "2d", "1/3", "2/3", 0.5]]}}, "values": {"volume_Å3_per_atom": 10.65, "density_g_per_cm3": 13.49, "formation_energy_eV_per_atom": -0.531, "band_gap_eV": 0.0, "magnetic_order": "none"}, "measured": ["Measured at an unlisted temperature: a = 3.130 Å and c = 3.989 Å (Toth et al., Monatshefte für Chemie - Chemical Monthly, 1961; COD 1510847). The relaxed volume is 5.6% smaller."], "notes_on_the_results": {"notes": ["Relaxed UB₂: space group P6/mmm, 3 atoms in the primitive cell, 10.65 Å³ per atom, 13.49 g/cm³", "Neighbours: U has 12 B at 2.66 Å and 6 U at 3.03 Å. B has 3 B at 1.75 Å and 6 U at 2.66 Å.", "Formation energy: −0.531 eV per atom, from α-U (space group Cmcm) and α-rhombohedral B (space group R-3m).", "Magnetism: no moments. No lower state came from starting with parallel spins.", "Band gap (MS2): none, so it is a metal. The density of states at the Fermi level, averaged over about 0.1 eV, is 0.73 per eV per atom. Spin–orbit coupling, which is left out, splits the 5f bands of uranium, and DFT can miss strong correlation in them, so the real states at the Fermi level may be quite different."]}, "run_times": {"this_calculation": ["VASP, MS2 single point, 3 runs (3 atoms, light settings): from 18 s (968 k-points) to 39 s (968 k-points, spin-polarised) on 4 vCPUs, summing to 86 s.", "The learned potential PET-OMat, finite-difference Hessian to precondition DFT's relaxation, 2 runs (3 atoms): 8 to 9 s each on 4 vCPUs (AMD EPYC).", "VASP, MS2 relaxation, 2 runs (3 atoms, 3 steps): 70 s (800 k-points) and 2.5 min (3,900 k-points) on 4 vCPUs.", "VASP, MS2 single point with band energies (3 atoms, 1,690 k-points, bands at 255 k-points): 63 s on 4 vCPUs (Intel Xeon).", "Together these used 26 vCPU-minutes."]}}